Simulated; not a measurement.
{"formula": "Bi2MgHfO6", "space_group": "P2_1/c", "property": "spin–orbit splittings at the band edges", "method": {"name": "r²SCAN with spin–orbit coupling", "program": "dft", "known_error": "In our tests on 11 semiconductors with no atom heavier than tellurium, r²SCAN's split-off energies were typically 5% under the measured ones (in Carrier and Wei, arXiv:cond-mat/0403409), while its gaps are usually too narrow, and its spin splittings have had only one test against measurement (Sakano et al., arXiv:1205.3005)."}, "notes": ["The bands, and so the gap, were made self-consistent with spin–orbit coupling, with no atom moved.", "The crystal has an inversion, which with time reversal keeps every level twofold, so no band's spins are split.", "Coordinates of k are in the reciprocal axes of the conventional cell.", "The remaining notes are on the crystal's structure and ground state.", "With spin–orbit coupling a gap in r²SCAN is usually too narrow, so it needn't be nearer the real one than the gap without."], "values": {"r²SCAN_gap_without_the_coupling_eV": 3.44, "r²SCAN_gap_with_the_coupling_eV": 2.81, "valence_top_at": "near k = (0, 0.38, 0)", "conduction_bottom_at": "zone-boundary point k = (0.5, 0, 0)", "valence_spin_splitting_meV": 0, "valence_spin_splitting_coefficient_α_eV_Å": 0, "conduction_spin_splitting_meV": 0, "conduction_spin_splitting_coefficient_α_eV_Å": 0}, "structure": {"cell": {"a": 5.535, "b": 5.847, "c": 9.692, "beta": 124.5}, "sites": [["Bi", "4e", 0.241, 0.0409, 0.7506], ["Mg", "2a", 0, 0, 0], ["Hf", "2d", 0.5, 0, 0.5], ["O", "4e", 0.1339, 0.1878, 0.4473], ["O", "4e", 0.2653, 0.6951, 0.4455], ["O", "4e", 0.3642, 0.0343, 0.2507]], "relaxed_in": "r²SCAN", "starting_structure": "a calculated one from the Alexandria database"}, "ground_state": {"method": "r²SCAN", "program": "dft", "energy_above_hull_meV_per_atom": 48, "magnetic_order": "none"}, "notes_on_the_results": {"notes": ["Without the coupling, neither edge is a threefold level that lies clear of the other bands, so no split-off energy is given.", "The remaining notes are on the crystal's structure and ground state.", "Without spin–orbit coupling, a wide gap in r²SCAN of an oxide of Bi is typically within about 10% of the measured edge of absorption."]}, "run_times": {"this_property": ["r²SCAN+SOC single point with band energies (20 atoms, 36 k-points, with a search for the band edges over many further k-points): 19 s on 16 vCPUs (AMD EPYC)."]}}